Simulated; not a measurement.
{"formula": "KAg2NpCl8", "space_group": "P-1", "property": "refractive index and optical absorption", "method": {"name": "r²SCAN+rVV10 by independent particles, moved to HSE06's gap, without excitons, local fields, phonons or spin–orbit coupling", "program": "dft", "known_error": "In our test on PbTe, whose gap spin–orbit coupling nearly closes, this method falsely made it a solar cell of 28% efficiency."}, "notes": ["In a magnet one shift for all transitions is crude, and those within an ion's own shell, which colour many such crystals, are missing. With Np, spin–orbit coupling could lower the edge by anything from almost nothing to about 1.2 eV, and no value from this spectrum is corrected for that. If p, d or f levels of Np form a band edge, spin–orbit coupling mixes them, which can brighten a weak or forbidden transition, though not one that parity forbids, and can shrink the spread between polarisations. r²SCAN+rVV10 misplaces the f levels of Np, so the transitions from or to them are unreliable.", "Spin–orbit coupling, which is left out, splits a partly filled f shell, and may change the gap and this spectrum markedly.", "The onsets share the error of HSE06's gap. We have no test on such magnets, and in our tests on four magnetic dioxides of actinides HSE06 missed the measured gap by 0.3 eV on average.", "Coordinates of k are in the reciprocal axes of the conventional cell.", "The remaining notes are on the crystal's structure and ground state.", "A partly filled 5f shell has several states in r²SCAN, and a calculation can end in one that is up to 0.1 eV per atom above the lowest, with another gap and another ranking of the magnetic orders.", "The ground state's moments on neptunium are the spins alone, without the orbital moments that spin–orbit coupling brings. The real moments on neptunium, and their order, may be quite different, or they may vanish.", "r²SCAN puts the filled 5f levels of neptunium too high and the empty ones too low, so the real gap may be much wider than r²SCAN's, as it was by 1.5 to 2 eV in our tests of three dioxides.", "r²SCAN+rVV10 can choose the wrong magnetic order, or give one to a crystal that really has none."], "caution": "Some of these results are doubtful; see the notes after them.", "structure": {"cell": {"a": 6.316, "b": 6.272, "c": 9.409, "alpha": 117.02, "beta": 91.71, "gamma": 99.71}, "sites": [["K", "1a", 0, 0, 0], ["Ag", "2i", 0.4531, 0.2576, 0.7936], ["Np", "1b", 0, 0, 0.5], ["Cl", "2i", 0.0847, 0.6779, 0.2215], ["Cl", "2i", 0.1703, 0.8147, 0.6626], ["Cl", "2i", 0.3781, 0.2654, 0.5316], ["Cl", "2i", 0.4948, 0.2735, 0.0609]], "relaxed_in": "r²SCAN+rVV10", "starting_structure": "a calculated one from the Alexandria database"}, "values": {"refractive_index_at_long_wavelengths": 3.67, "electronic_permittivity": 18.2, "refractive_index_at_589_nm": 1.94, "refractive_index_at_589_nm_by_polarisation": {"nearly perpendicular to the ac plane": 1.51, "nearly perpendicular to the bc plane": 1.99, "at 9° from c": 2.31}, "birefringence_at_long_wavelengths": 4.755, "birefringence_at_589_nm": 0.792, "abbe_number": null, "onset_of_direct_absorption_at_1_per_μm_eV": 0.31, "onset_above_band_gap_eV": 0.1, "onset_of_direct_absorption_at_10_per_μm_eV": 0.35, "direct_absorption_at_589_nm_per_μm": 4.1, "efficiency_of_an_ideal_solar_cell_0.5_μm_thick_by_direct_absorption_percent": 1.6}, "ground_state": {"method": "r²SCAN+rVV10", "program": "dft", "energy_above_hull_meV_per_atom": 49, "magnetic_order": "ferromagnetic", "kind_of_order_is_decided_in_this_method": false}, "notes_on_the_results": {"notes": ["Spin–orbit coupling takes much of r²SCAN+rVV10's gap, so this spectrum, which lacks it, may be far from the real one.", "Every transition is moved up by 0.06 eV, which makes the least direct gap 0.31 eV, as in HSE06. The band gap in HSE06 is 0.21 eV, and without phonons nothing is absorbed between the two.", "The transition across r²SCAN+rVV10's least direct gap, at the zone-boundary point k = (0.5, −0.5, 0), is weak: its Kane energy 2|p|²/m is 0.07 eV, as a mean over polarisations. No transition at that point up to 3.0 eV higher has a mean Kane energy of 1 eV. But absorption is strong just above that gap, so the transition across the least direct gap doesn't describe the edge.", "Some polarisation reaches 1 per μm at 0.31 eV, and each has done so by 0.65 eV. But they don't all reach it at once until 1.52 eV.", "Up to 7 eV, the mean ε₂, smoothed by 0.1 eV, has peaks of 30 at 0.4 eV, 0.66 at 1.6 eV, 1.1 at 2.7 eV and 2.0 at 4.9 eV.", "Light of 589 nm lies above the direct gap, so the index there is the real part of a complex one, which we haven't tested and which can change fast with the wavelength. The mean index rises by 0.1827 from 656 to 486 nm, for an Abbe number of 5.1, which doesn't count, since the crystal absorbs at or near those wavelengths.", "The mean indices, the absorption, its onsets and the efficiency are from n and k averaged over the three principal polarisations, whose permittivities are the eigenvalues of the complex tensor. The electronic permittivity is the mean of those eigenvalues in the static limit, and so needn't be the mean index squared. At 589 nm the three polarisations have indices of 1.52, 1.99 and 2.30, and coefficients 4πk/λ of 2.5, 1.5 and 8.4 per μm. The onsets that are given for single polarisations are for linear ones, which needn't be these. Where the polarisations differ much, a real film or powder can be far from their mean, depending on its grains' size and orientation.", "Sunlight (AM1.5G) offers 69.0 mA/cm² above the band gap of 0.21 eV, of which a film 500 nm thick on a mirror, with no reflection at its front, absorbs 65.5 by direct transitions. With only the radiative loss of a perfect absorber with that gap, a film's efficiency would be 1.6%.", "Where absorption is strong near so narrow a direct gap, a small error in that gap changes the index greatly, even at long wavelengths. So the index, the permittivity and any birefringence may be far off.", "The remaining notes are on the crystal's structure and ground state.", "The crystal's relaxation moved far from the starting structure.", "The magnetic order is undecided, since the lowest states are too close to rank with confidence."]}, "run_times": {"this_property": ["HSE06 single point with band energies, 3 runs (12 atoms, 32 k-points, spin-polarised): from 9.6 min (bands at 5 k-points) to 12 min (bands at 7 k-points) on 16 vCPUs (Intel Xeon), summing to 34 min.", "PBEsol+U single point, 2 runs (12 atoms, 12 k-points, spin-polarised): 8 to 80 s each on 4 vCPUs (AMD EPYC).", "PBEsol+U search for the lowest filling of the orbitals (12 atoms, 12 k-points, spin-polarised, light settings): 69 s on 4 vCPUs (AMD EPYC).", "r²SCAN+rVV10 single point with independent-particle optics, 2 runs (12 atoms, 384 k-points, spin-polarised): 11 min (1 k-point for the optics, 28 empty bands) and 54 min (71 empty bands, k·p interpolation between the k-points) on 16 vCPUs (Intel Xeon).", "Together these used 26 vCPU-hours."]}}